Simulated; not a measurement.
{"material": "GaN with Ca on 8.33% of the cation sites and Ti on 8.33% of the cation sites, as a (0001) film at +2% biaxial strain", "series": ["GaN with 4 X on cation sites and 4 Ti on cation sites, in a cell of 48 formula units, as a film at +2% strain: the element X changes", "GaN with 4 Ca on cation sites and 4 Ti on cation sites, in a cell of 48 formula units, as a film: the strain changes", "GaN with 4 Ca on cation sites and 4 X on cation sites, in a cell of 48 formula units, as a film at +2% strain: the element X changes", "GaN with n Ca on cation sites and n Ti on cation sites, in a cell of 48 formula units, as a film at +2% strain: the number n changes"], "method": "Plane-wave PAW DFT in our DFT code, with static nuclei, in a neutral periodic cell of 48 formula units, Ga40Ca4Ti4N48. Structures were searched with the learned potential PET-MAD, which also proposed the steps, and relaxed on r²SCAN+rVV10's forces at the k-point (¼, ¼, ¼). Values in r²SCAN, PBEsol and LDA are each relaxed again in that functional, on its own lattice, and HSE06's are single points on the r²SCAN+rVV10 structures. Energies, gaps and charges are taken on four k-points that include Γ, after a search for lower electronic states, which also tries spin in the main method, and in the others if the gap is narrow. A gap is between the last filled and the first empty level there, a defect's included. The smooth cutoff is centred at 570 eV, or 510 eV in HSE06. The film is a bulk cell with no surfaces, whose plane is held at this strain from the same composition's stress-free wurtzite phase (positive is tensile). Its height is free. The cations are in one fixed quasi-random arrangement. Coordinations are Hoppe's effective ones, with their weighted bond lengths. The dopants' and vacancies' sites aren't searched again in the reversed state, so it can differ in energy. Uniform reversal is a climbing elastic band on which the columns of atoms along c are held in step. The atoms are otherwise free. A barrier is its top over the starting state. That top wasn't tested for a second unstable direction, so a lower way may lie beside it. The polarisation is half the charge that a reversal moves along c, by Berry phases. Those phases, and the images' and the reversed state's energies, are at (¼, ¼, ¼). The steepest slope is the field along c at which the band's own path would run downhill throughout. Nothing is relaxed in a field, so it only estimates the intrinsic coercive field. Real films switch by nuclei and moving walls, at lower fields. The free path holds no atoms, and its barrier depends on the cell's size. It was searched with PET-MAD, on which its way between the saddles rests. The other methods have only the saddle that is highest in the main one.", "known_errors": ["The checks against measurements give mean differences, for r²SCAN+rVV10 unless another method is named. Our marks were set beforehand. A value's is in brackets, and changes between compositions or stresses have to be within 50% of their size, with 80% going the right way.", "The polarisation, against the remanent one of AlScN, AlBN, AlYN, AlGdN, GaScN and ZnMgO films: 7% off on 15 values (mark 10%); the changes are 37% off; 6 of 6 go the right way. This met our marks.", "The steepest slope of a uniform reversal's energy against its polarisation, in stress-free cells, against alloy films' coercive fields: 4.0 times as large on 9 values (mark 50%). This missed our marks. In clamped AlScN it's 6 times. Films switch by nuclei and moving walls.", "That slope's relative changes, against those of coercive fields: the changes are 39% off; 12 of 14 go the right way. This met our marks.", "Barriers have no measured values. Other dopants weren't checked, nor the effects of vacancies.", "VASP's r²SCAN+rVV10 differs by 1% on 6 barriers (of 228 meV per formula unit on average).", "In undoped crystals, on 24 barriers (of 409 meV per formula unit on average), the differences from the RPA are 3% for r²SCAN+rVV10, 4% for r²SCAN, 8% for PBEsol, 4% for LDA and 2% for HSE06.", "The free path is searched twice, the second time harder, and the lower sound one is kept. ", "Our DFT code warns that the Berry phases' mesh is coarse, but 2×2×4 k-points changed 7 polarisations by 0.2% at most.", "Another quasi-random arrangement of the dopants changed 12 uniform barriers by 4% on average, and 19 meV per formula unit at most."], "starting_state": {"r²SCAN+rVV10": {"a_A": 3.304, "c_A": 5.13, "c_over_a": 1.553, "mean_u": 0.3865, "least_and_most_buckling_of_a_column_A": [0.37, 0.65], "volume_per_cation_site_A3": 24.24, "by_element": {"Ga": {"coordination": 3.9, "bond_A": 1.966, "bader_charge_e": 1.65}, "Ca": {"coordination": 4.0, "bond_A": 2.279, "bader_charge_e": 1.46}, "Ti": {"coordination": 3.9, "bond_A": 1.955, "bader_charge_e": 2.05}, "N": {"coordination": 3.8, "bond_A": 1.971, "bader_charge_e": -1.66}}, "mean_stress_in_the_plane_GPa": 6.8}, "gap_eV": {"r²SCAN+rVV10": 2.02, "HSE06": 2.92}}, "uniform_reversal": {"by the layered hexagonal structure": {"motion": "Each buckled layer flattens, and buckles the other way.", "barrier_meV_per_formula_unit": {"r²SCAN+rVV10": 358.7, "r²SCAN": 363.5, "PBEsol": 334.8, "LDA": 345.5, "HSE06": 371.5}, "polarisation_uC_per_cm2": {"r²SCAN+rVV10": 119.8, "r²SCAN": 119.7, "PBEsol": 119.6, "LDA": 121.7}, "steepest_slope_as_a_field_there_and_back_MV_per_cm": {"r²SCAN+rVV10": [28.7, 27.4], "r²SCAN": [29.0, 27.6], "PBEsol": [26.7, 25.5], "LDA": [28.0, 26.6]}, "reversed_state's_energy_meV_per_formula_unit": {"r²SCAN+rVV10": 9.6, "r²SCAN": 9.3, "PBEsol": 8.5, "LDA": 9.2}, "r²SCAN+rVV10": {"anions'_mean_travel_against_the_cations_A": 1.169, "effective_charge_of_an_anion_over_that_travel_e": -3.1, "images": {"charge_switched_uC_per_cm2": [0.0, 5.4, 17.0, 36.2, 60.8, 89.1, 119.5, 150.1, 180.2, 205.9, 224.3, 234.5, 239.6], "energy_meV_per_formula_unit": [0.0, 12.4, 55.3, 134.4, 236.3, 324.4, 358.7, 324.4, 231.8, 129.5, 57.9, 21.0, 9.6], "largest_force_left_eV_per_A": 0.04}}, "top": {"r²SCAN+rVV10": {"a_A": 3.304, "c_A": 4.775, "c_over_a": 1.445, "mean_u": 0.5008, "least_and_most_buckling_of_a_column_A": [-0.02, 0.0], "volume_per_cation_site_A3": 22.56, "by_element": {"Ga": {"coordination": 3.3, "bond_A": 1.907, "bader_charge_e": 1.69}, "Ca": {"coordination": 4.4, "bond_A": 2.213, "bader_charge_e": 1.41}, "Ti": {"coordination": 4.1, "bond_A": 1.953, "bader_charge_e": 2.06}, "N": {"coordination": 3.3, "bond_A": 1.921, "bader_charge_e": -1.69}}, "mean_stress_in_the_plane_GPa": -9.4}, "gap_eV": {"r²SCAN+rVV10": 1.81, "HSE06": 2.69}}}}, "lowest_free_path_found": {"search": "PET-MAD relaxed 10 paths, towards 1 reversed state. The one that was kept, by its r²SCAN+rVV10 top, began as the route by the layered hexagonal structure, taken by single columns. It has 18 high summits in PET-MAD, of which r²SCAN+rVV10 refined 2.", "barrier_meV_per_formula_unit": {"r²SCAN+rVV10": 84.0, "r²SCAN": 79.0, "PBEsol": 77.4, "LDA": 83.2, "HSE06": 76.3}, "r²SCAN+rVV10": {"barrier_eV_per_cell": 4.03, "barrier_over_the_lowest_uniform_one": 0.23, "columns_at_the_top": {"under a fifth of the way": 8, "on their way": 1, "over four fifths of the way": 15}}, "top": {"r²SCAN+rVV10": {"a_A": 3.304, "c_A": 5.209, "c_over_a": 1.577, "mean_u": 0.5338, "least_and_most_buckling_of_a_column_A": [-0.69, 0.67], "volume_per_cation_site_A3": 24.62, "by_element": {"Ga": {"coordination": 3.9, "bond_A": 1.96, "bader_charge_e": 1.65}, "Ca": {"coordination": 4.0, "bond_A": 2.275, "bader_charge_e": 1.47}, "Ti": {"coordination": 3.9, "bond_A": 1.95, "bader_charge_e": 2.05}, "N": {"coordination": 3.7, "bond_A": 1.966, "bader_charge_e": -1.67}}, "mean_stress_in_the_plane_GPa": 5.4}, "gap_eV": {"r²SCAN+rVV10": 1.98, "HSE06": 2.86}}}, "changes": {"from": "GaN with Ca on 8.33% of the cation sites and Ti on 8.33% of the cation sites, as a (0001) film at 0% biaxial strain", "the barrier to uniform reversal by the layered hexagonal structure, in meV per formula unit": {"r²SCAN+rVV10": -98.7, "r²SCAN": -92.2, "PBEsol": -94.9, "LDA": -101.6, "HSE06": -93.7, "methods_agree_on_the_sign": "yes"}, "the barrier on the lowest free path found, in meV per formula unit": {"r²SCAN+rVV10": -9.9, "r²SCAN": -9.9, "PBEsol": -9.7, "LDA": -9.9, "HSE06": -11.3, "methods_agree_on_the_sign": "yes"}, "the polarisation that reverses by the layered hexagonal structure, in μC/cm²": {"r²SCAN+rVV10": -7.9, "r²SCAN": -7.5, "PBEsol": -7.8, "LDA": -8.2, "methods_agree_on_the_sign": "yes"}}, "r²SCAN+rVV10_structure_at_the_top_by_the_layered_hexagonal_structure": {"cell_A": [[9.911, 0.0, 0.0], [0.0, 11.444, 0.0], [0.0, 0.0, 9.549]], "fractional_positions": {"Ga": "0.0055 0.9995 0.9778; 0.1678 0.2458 0.9773; 0.9992 0.1657 0.2187; 0.1668 0.4140 0.2217; 0.9926 0.9995 0.4650; 0.1590 0.2516 0.4652; 0.9962 0.1675 0.7240; 0.1575 0.4067 0.7172; 0.0046 0.4995 0.9756; 0.1652 0.7541 0.9584; 0.0033 0.6678 0.2220; 0.1661 0.9172 0.2321; 0.9935 0.4994 0.4668; 0.1596 0.7468 0.4865; 0.9969 0.6637 0.7219; 0.1586 0.9229 0.7112; 0.3287 0.9983 0.9762; 0.4932 0.2528 0.9639; 0.3340 0.1684 0.2329; 0.4968 0.4158 0.2201; 0.5039 0.2528 0.4795; 0.3284 0.1606 0.7112; 0.3278 0.4985 0.9541; 0.4998 0.7463 0.9576; 0.5000 0.9175 0.2226; 0.5097 0.7472 0.4873; 0.5058 0.9233 0.7205; 0.8357 0.2568 0.9694; 0.6632 0.1694 0.2104; 0.6729 0.0000 0.4664; 0.8301 0.2477 0.4722; 0.6695 0.1636 0.7319; 0.8403 0.4178 0.7232; 0.6675 0.5022 0.9599; 0.8404 0.7447 0.9739; 0.8342 0.9187 0.2090; 0.6706 0.5010 0.4848; 0.8357 0.7538 0.4686; 0.6830 0.6749 0.7217; 0.8381 0.9180 0.7339", "Ca": "0.3355 0.9995 0.4694; 0.5060 0.4129 0.7253; 0.3336 0.6733 0.7229; 0.6644 0.0012 0.9741", "Ti": "0.3321 0.6661 0.2221; 0.3280 0.4964 0.4796; 0.8328 0.4157 0.2199; 0.6675 0.6665 0.2226", "N": "0.9996 0.0015 0.2205; 0.1650 0.2488 0.2168; 0.9962 0.1663 0.4674; 0.1557 0.4168 0.4587; 0.9971 0.0061 0.7229; 0.1618 0.2451 0.7262; 0.9969 0.1677 0.9757; 0.1679 0.4141 0.9796; 0.9999 0.4990 0.2206; 0.1704 0.7487 0.2221; 0.9964 0.6625 0.4613; 0.1454 0.9059 0.4630; 0.0017 0.4989 0.7222; 0.1441 0.7611 0.7245; 0.0055 0.6626 0.9828; 0.1658 0.9160 0.9812; 0.3323 0.0024 0.2190; 0.4981 0.2523 0.2241; 0.3302 0.1903 0.4726; 0.5043 0.4223 0.4685; 0.3304 0.9938 0.7268; 0.4990 0.2268 0.7207; 0.3325 0.1652 0.9720; 0.4953 0.4230 0.9776; 0.3306 0.4995 0.2438; 0.5003 0.7465 0.2235; 0.3346 0.6673 0.4643; 0.5218 0.9047 0.4612; 0.3114 0.4896 0.6899; 0.5269 0.7593 0.7235; 0.3305 0.6615 0.9848; 0.4797 0.9033 0.9823; 0.6684 0.0026 0.2247; 0.8340 0.2522 0.2218; 0.6668 0.1670 0.4650; 0.8306 0.4146 0.4561; 0.6745 0.0008 0.7166; 0.8324 0.2547 0.7210; 0.6665 0.1919 0.9770; 0.8358 0.4226 0.9877; 0.6650 0.4987 0.2197; 0.8342 0.7499 0.2230; 0.6729 0.6630 0.4541; 0.8337 0.9156 0.4679; 0.6919 0.5143 0.7266; 0.8422 0.7539 0.7200; 0.6686 0.6669 0.9910; 0.8530 0.9048 0.9753"}}, "run_times": ["one route's r²SCAN+rVV10 relaxations and elastic bands in our DFT code, with starts and steps from PET-MAD (96 atoms): 713 s on 8 vCPUs (AMD EPYC 9755).", "a search for paths with PET-MAD, and its r²SCAN+rVV10 saddles in our DFT code, 2 runs (96 atoms): 2,701 to 6,871 s each on 16 vCPUs (AMD EPYC 9755).", "r²SCAN+rVV10 single points in our DFT code, with a search for lower electronic states and Bader charges (96 atoms): 755 s on 8 vCPUs (AMD EPYC 9755).", "the phases, bands and saddle relaxed again in r²SCAN, in our DFT code, with steps from PET-MAD (96 atoms): 822 s on 8 vCPUs (AMD EPYC 9845).", "r²SCAN single points in our DFT code, with a search for lower electronic states (96 atoms): 343 s on 8 vCPUs (AMD EPYC 9755).", "the phases, bands and saddle relaxed again in PBEsol, in our DFT code, with steps from PET-MAD (96 atoms): 520 s on 8 vCPUs (AMD EPYC 9755).", "PBEsol single points in our DFT code, with a search for lower electronic states (96 atoms): 109 s on 8 vCPUs (AMD EPYC 9755).", "the phases, bands and saddle relaxed again in LDA, in our DFT code, with steps from PET-MAD (96 atoms): 524 s on 8 vCPUs (AMD EPYC 9755).", "LDA single points in our DFT code, with a search for lower electronic states (96 atoms): 81 s on 8 vCPUs (AMD EPYC 9755).", "HSE06 single points in our DFT code, with a search for lower electronic states (96 atoms): 32 s on one H100.", "r²SCAN+rVV10 single points in our DFT code, with a search for lower electronic states and Berry phases (96 atoms): 718 s on 8 vCPUs (AMD EPYC 9755).", "r²SCAN single points in our DFT code, with a search for lower electronic states and Berry phases (96 atoms): 755 s on 8 vCPUs (AMD EPYC 9755).", "PBEsol single points in our DFT code, with a search for lower electronic states and Berry phases (96 atoms): 191 s on 8 vCPUs (AMD EPYC 9755).", "LDA single points in our DFT code, with a search for lower electronic states and Berry phases (96 atoms): 166 s on 8 vCPUs (AMD EPYC 9755)."]}